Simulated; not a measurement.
{"formula": "Sm(BH4)3", "space_group": "Fm-3c", "property": "relaxed structure and formation energy", "method": {"name": "r²SCAN", "program": "our DFT code", "known_error": "On compounds of trivalent lanthanides with 4f in the core in our tests, it missed measured volumes by 1.5% and five formation enthalpies by 0.1 eV per atom on average. Its competing phases and elements may have used any of our builds. Put on one zero, their energies agreed within 0.13 meV per atom in nine of ten, but about one magnetic run in fifty ended in another state."}, "notes": ["A learned potential took the relaxation's first steps, and DFT finished it. No distortion of lower symmetry was looked for, except any that an order of spins or orbitals brings, so the crystal may be unstable against one.", "The hull is built from a list of measured and predicted phases of these elements, in the same method. Most of those were relaxed by a learned potential and then loosely by DFT, which in a few left the potential's cell as it was.", "The formation energy leaves out zero-point energy, which matters with so much hydrogen.", "Through its 12 H, Sm shares edges with 6 B. Through its 4 H, B shares edges with 2 Sm.", "The formation energy is relative to rhombohedral Sm, α-rhombohedral B and H₂ molecules.", "Our list of phases has no other structure of this formula, so none was compared.", "Sm is calculated as trivalent, with its 4f electrons held in the core, so their moment and levels are left out. Its PAW file is pslibrary's, regenerated with an added f projector that was set by agreement with VASP.", "Holding 4f in the core leaves false steps in formation energy from one lanthanide to the next. The energy above the hull mostly cancels these steps. A frozen 4f shell overstates the lanthanides' contraction. In our r²SCAN tests against measured cells, insulators' volumes were typically 2% too large with Pr or Nd and 1 to 2% too small with Dy to Tm, against 0.5% too large with Y, La or Lu. Sm's empty 4f level may really lie below the conduction band, and narrow the gap.", "The gap in r²SCAN is usually too narrow, unless a real 4f level lies inside it."], "structure": {"cell": {"a": 11.236}, "sites": [["Sm", "8b", 0, 0, 0], ["B", "24c", 0.25, 0, 0], ["H", "96i", 0, 0.0909, 0.1899]], "relaxed_in": "r²SCAN", "before_relaxation": {"source": "a calculated one from the Alexandria database", "space_group": "Fm-3c", "cell": {"a": 11.203}, "sites": [["Sm", "8b", 0, 0, 0], ["B", "24c", 0.25, 0, 0], ["H", "96i", 0, 0.0919, 0.1898]]}}, "values": {"formation_energy_eV_per_atom": -0.334, "energy_above_hull_meV_per_atom": 0, "band_gap_eV": 5.02, "gap_is_direct": true, "least_direct_gap_eV": 5.02, "density_g_per_cm3": 1.83, "volume_Å3_per_atom": 11.08, "magnetic_order_without_4f_moments": "none", "dimensions_of_bonding": 3, "is_polar": false, "nearest_neighbours_Å": {"B–H": 1.22, "Sm–H": 2.36}, "neighbours": {"Sm": "12 H at 2.36 Å [distorted SmH₁₂ icosahedron]", "B": "4 H at 1.22 Å", "H": "1 B at 1.22 Å and 1 Sm at 2.36 Å"}, "lowest_mixture_of_other_formulas": [{"formula": "H2", "share_of_atoms": 0.422}, {"formula": "SmB12H12", "space_group": "C2/c", "share_of_atoms": 0.391, "formation_energy_eV_per_atom": -0.296, "structure_is_by_analogy": true}, {"formula": "SmH3", "space_group": "P-3c1", "share_of_atoms": 0.188, "formation_energy_eV_per_atom": -0.693, "structure_is_from": "the Materials Project"}], "energy_above_that_mixture_meV_per_atom": -88}, "notes_on_the_results": {"notes": ["The relaxed crystal is itself among the listed phases, one built by analogy with a form of NdB₃H₁₂.", "No moments survive from a start with parallel spins.", "The band gap is direct, at Γ."]}, "run_times": {"relaxation_and_ground_state": ["The learned potential PET-OMat, first guess at the structure, which DFT may not use (32 atoms): 10 s on 4 vCPUs (AMD EPYC).", "Our DFT code, r²SCAN single point, 2 runs (32 atoms): 10 s (5×5×5 k-mesh) and 13 s (3×3×3 k-mesh, spin-polarised) on 4 vCPUs (Intel Xeon).", "Our DFT code, r²SCAN relaxation (32 atoms, 3×3×3 k-mesh, 5 steps): 13 s on 4 vCPUs (Intel Xeon).", "Our DFT code, r²SCAN single point with band energies (32 atoms, 3×3×3 k-mesh, bands at 20 k-points): 3 s on 16 vCPUs (AMD EPYC).", "Our DFT code, r²SCAN single point with band energies (32 atoms, 3×3×3 k-mesh, bands at 2 k-points): 8 s on 4 vCPUs (Intel Xeon).", "Together these used 4.4 vCPU-minutes."]}}